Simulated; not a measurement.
{"formula": "ZrAs2O7", "space_group": "C2/c", "property": "Seebeck coefficient against doping and temperature", "of": {"carriers": "holes"}, "method": {"name": "Boltzmann equation at a constant relaxation time, on r²SCAN's bands with spin–orbit coupling", "program": "The DFT code and BoltzTraP2 26.3.1", "known_error": "In our only tests with gaps over 1 eV in r²SCAN, on three oxides and TiCoSb, whose gaps reach 2.2 eV, it fell short of all 14 measured coefficients, typically by a third. Our checks add no k-points between the lines that a note describes, so a value can occasionally be off by several times what they show, above all where many bands cross near an edge, as in a supercell."}, "notes": ["Each mass is that of one parabolic band with as many holes and the same conductivity or Seebeck coefficient.", "The values without an axis are for grains of all orientations side by side. In so low a symmetry the axes are the conductivity's principal ones, which are found anew at each doping and temperature.", "While one sign of carrier conducts, the coefficient depends on how the relaxation time changes with energy, and not on its length. The second set of values has scattering in proportion to the density of states, which in doped crystals missed measurements by more, nearly always falling short, and sometimes had the wrong sign.", "Doping only moves the Fermi level in the static crystal's bands, which is crude at 10²¹ per cm³. Phonon drag and polarons are left out, and whether the crystal can be so doped or so heated isn't calculated.", "The remaining notes are on the crystal's structure and ground state.", "The gap in r²SCAN is typically 20 to 30% too narrow, by our tests."], "caution": "Some of these results are doubtful; see the notes after them.", "structure": {"cell": {"a": 7.156, "b": 8.314, "c": 9.847, "beta": 103.07}, "sites": [["Zr", "4a", 0, 0, 0], ["As", "8f", 0.1892, 0.3633, 0.2017], ["O", "4e", 0, 0.4651, 0.25], ["O", "8f", 0.1042, 0.1884, 0.1319], ["O", "8f", 0.1446, 0.1599, 0.6508], ["O", "8f", 0.2411, 0.0184, 0.9135]], "relaxed_in": "r²SCAN", "starting_structure": "a guess, made by putting other elements into another crystal's structure, and relaxing or resizing it with learned potentials"}, "values": {"net_doping_per_cm3": [1e+18, 1e+19, 1e+20, 1e+21], "seebeck_coefficient_microvolt_per_K": {"300 K": [693, 495, 299, 122], "600 K": [774, 576, 378, 186], "900 K": [824, 625, 427, 232]}, "seebeck_coefficient_with_scattering_by_density_of_states_microvolt_per_K": {"300 K": [643, 444, 247, 71], "600 K": [730, 532, 334, 145], "900 K": [781, 582, 384, 190]}, "seebeck_coefficient_by_axis_microvolt_per_K": {"best conducting": {"300 K": [690, 492, 295, 114], "600 K": [763, 565, 367, 188], "900 K": [823, 624, 426, 231]}, "second": {"300 K": [null, null, null, 125], "600 K": [776, 578, 380, 172], "900 K": [807, 609, 411, 215]}, "third": {"300 K": [719, 521, 325, 148], "600 K": [812, 614, 416, 226], "900 K": [877, 678, 480, 288]}}, "conductivity_over_relaxation_time_1e18_per_ohm_m_s": {"300 K": [0.006, 0.06, 0.58, 4.6], "600 K": [0.0037, 0.037, 0.37, 3.2], "900 K": [0.0027, 0.027, 0.26, 2.4]}, "conductivity_over_relaxation_time_by_axis_1e18_per_ohm_m_s": {"best conducting": {"300 K": [0.0085, 0.085, 0.83, 6.5], "600 K": [0.005, 0.05, 0.5, 4.3], "900 K": [0.0035, 0.035, 0.35, 3.2]}, "second": {"300 K": [null, null, null, 5.9], "600 K": [0.0049, 0.049, 0.49, 4.3], "900 K": [0.0034, 0.034, 0.33, 3.0]}, "third": {"300 K": [0.0015, 0.015, 0.15, 1.4], "600 K": [0.0012, 0.012, 0.12, 1.2], "900 K": [0.0011, 0.011, 0.11, 1.1]}}, "fermi_level_below_the_valence_band_top_eV": {"300 K": [-0.15, -0.09, -0.03, 0.05], "600 K": [-0.37, -0.25, -0.13, 0.0], "900 K": [-0.6, -0.42, -0.24, -0.06]}, "conductivity_mass_in_electron_masses": {"300 K": [4.7, 4.7, 4.9, 6.1], "600 K": [7.5, 7.5, 7.7, 8.7], "900 K": [11, 11, 11, 12]}, "seebeck_mass_in_electron_masses": {"300 K": [4.7, 4.7, 4.7, 4.6], "600 K": [4.4, 4.4, 4.4, 4.2], "900 K": [4.3, 4.3, 4.3, 4.2]}, "highest_power_factor_over_relaxation_time_1e10_W_per_m_K2_s": {"300 K": 7.5, "600 K": 11, "900 K": 13}, "doping_at_that_power_factor_per_cm3": {"300 K": 5e+20, "600 K": 1e+21, "900 K": 1e+21}, "seebeck_coefficient_at_that_power_factor_microvolt_per_K": {"300 K": 170, "600 K": 186, "900 K": 232}, "gap_of_these_bands_eV": 4.74}, "ground_state": {"method": "r²SCAN", "program": "dft", "energy_above_hull_meV_per_atom": 0, "magnetic_order": "none"}, "notes_on_the_results": {"notes": ["The bands have a gap of 4.74 eV, against a gap of 4.74 eV without spin–orbit coupling.", "Within 0.3 eV of their top, the valence bands have maxima at Γ (one valley) and at a point near k = (0.56, 0, −0.08) (2 valleys, 0.25 eV lower). Here k is in the reciprocal axes of the conventional cell. Valleys with a barrier of under 15 meV between them count as one. Where two bands cross, the interpolation can make the crossing look like a valley.", "The sums count the calculated bands' states within 1.2 eV of the band edges, with BoltzTraP2's limit on the Fermi function's argument (fd._FD_XMAX) set to 60. For the second set, our script finds the mean squared velocity at each energy in bins of 0.005 meV, on up to eight randomly shifted k-meshes.", "BoltzTraP2 interpolated the bands from 610 k-points that symmetry leaves distinct, and misses further points near the edges by about 1 meV. The crystal's lattice planes lie up to 9.6 Å apart, so each k-point near a band edge was put on a line of 12 across the zone, at right angles to those planes. As a check, the sums were repeated with lines of half as many, and with a Fourier series that is smoother from one line to the next, each time with other random shifts. That changes the given tables of Seebeck coefficients and conductivities by 4% or less, with a coefficient's size taken as at least 86 μV/K and at most 500. Any that it changes by over 5%, or doesn't give, is null, as is an axis's coefficient wherever its conductivity is. So is any mass or power factor that rests on one, or itself changes by over 10%, or whose best doping isn't settled.", "The highest power factor is sought among the dopings of 10¹⁷ to 10²¹ per cm³ that give the coefficient the carriers' own sign, and leave the Fermi level within 0.5 eV of the gap. At 600 and 900 K it is still rising at one of those limits."]}, "run_times": {"this_property": ["r²SCAN+SOC single point with band energies, 3 runs (20 atoms, 45 k-points): from 7 s (bands at 5 k-points) to 1.8 min (bands at 184 k-points) on 16 vCPUs, summing to 2.9 min.", "r²SCAN+SOC single point with band energies, 2 runs (20 atoms, 45 k-points): 77 s (bands at 210 k-points) and 2.5 min (bands at 209 k-points) on 16 vCPUs (Intel Xeon).", "BoltzTraP2, band interpolation and Boltzmann transport, 3 runs (20 atoms, 22 bands): from 44 s (319 irreducible k-points) to 53 s (610 irreducible k-points) on 4 vCPUs (Intel Xeon), summing to 2.5 min.", "BoltzTraP2, band interpolation and search for valleys (20 atoms, 22 bands, 197 irreducible k-points): 2 s on 4 vCPUs (AMD EPYC).", "Together these used 1.9 vCPU-hours."]}}